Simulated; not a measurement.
{"material": "amorphous SiO₂/largely crystalline HfO₂ with an oxide layer of 50% Ge and 50% Rb, at 3.6×10¹⁴ cations/cm²", "family": "thinner and thicker dipole layers between amorphous silica and largely crystalline hafnia", "design": {"dopant": "Rb", "codopant": "Ge", "share": 50, "cations": 4}, "added_cations_1e14_per_cm2": {"Ge": 1.81, "Rb": 1.81}, "method": "Learned potentials made this structure. NEP89 quenched the two films, and PET-MAD relaxed them, and then, with every mass set to 25 u, melted the middle of the stack at 5000 K, held it at 3200 K for 4.5 ps, cooled it to 1400 K in 9 ps and then to 100 K, and relaxed it. r²SCAN at 500 eV (PAW, Γ point, dipole correction) then relaxed it for up to 12 steps, towards 0.12 eV/Å. Atoms tagged 0 stayed where the potentials put them, and those tagged 2 moved as one body. The undoped stacks' and crystalline oxides' values were calculated beforehand in the DFT code, with the same PAW files. A threshold shift is the vacuum step of a blank, which is the same stack with a layer of HfO₂, less this stack's. The blank's layer has as many cations as this one. What HSE06 adds to the blank is taken from a blank with eight. No cell was tested for whether bonds still join the silica to the hafnia.", "check_against_measurements": "At this dose the method failed its check. With La, Al and Y, mean shifts from the blank were 0.165 V off, where predicting no shift gives 0.166, though the three came out in the measured order. From the stack with no layer, which wasn't the check's zero, they were 0.05 V off. The measured values were interpolated or scaled from other doses, and the other elements and quantities are unchecked at this one. No measured shift was compared for Ge. No measured shift was compared for Rb.", "limits": "There is no silicon channel, gate metal or fixed charge, and the layer was put at the interface by hand. The potentials have no explicit long-range electrostatics. PET-MAD's energies favour large dipoles more than r²SCAN's do, so it probably exaggerates differences between layers. The slab's free faces can set its gap. The melt's height is fixed by an assumed volume for each oxide, which the added thickness mostly repeats.", "note": "This is one small glass. Its step scatters from glass to glass by 0.6 to 1.2 V, depending on the layer, so only the mean of many is a prediction. A state's shares are as the DFT code divides it among the atoms, and another division would give other shares.", "zero_of_the_shifts": "The blank only adds HfO₂ to HfO₂, which should shift nothing, yet its vacuum step lies 0.21 ± 0.05 V from that of the stack with no layer, for an unknown cause. So the zero of these shifts is unsure by about that much, and those from the blank were mostly more negative than the measured ones.", "threshold_shift_of_all_cells_V": {"mean": -0.811, "standard_error": 0.086, "cells": 125, "mean_from_the_stack_with_no_layer": -0.596}, "r2SCAN": {"vacuum_step_hafnia_less_silica_eV": -1.645, "slab_gap_eV": 3.01, "highest_filled_state_shares": {"O": 0.93, "Si": 0.0, "Hf": 0.01, "Ge": 0.03, "Rb": 0.02}, "lowest_empty_state_shares": {"O": 0.4, "Si": 0.0, "Hf": 0.6, "Ge": 0.0, "Rb": 0.0}, "threshold_shift_V": -0.026, "largest_force_left_eV_per_angstrom": 0.087, "dopants": {"Ge": {"effective_coordination_number": 3.9, "oxygen_bond_angstrom": 1.752, "share_of_its_oxygens_on_Si": 0.5, "share_of_its_oxygens_on_Hf": 0.38}, "Rb": {"effective_coordination_number": 6.33, "oxygen_bond_angstrom": 2.837, "share_of_its_oxygens_on_Si": 0.5, "share_of_its_oxygens_on_Hf": 0.5}}, "Si_O_Si_bridges": 44, "oxygens_on_one_Si": 8, "O_O_bonds": 0}, "structure_from_the_learned_potentials": {"cell_angstrom": [10.5, 10.5, 28.0], "elements": "O Si O O O O O O O O O O O Si Si Si O O Si Si O O O O Si Si O Si Si O Si O Si O O O O Si O Si Si O O O Si O O O O O Si O O O O O O O Si O Si O Si O O Si Si Si Si O O O Hf O O Hf Hf O O O O O O O O O O O O Hf O O O Hf O Hf O O O O O O Hf O Hf O O Hf Hf Hf O O Hf O O O Hf Hf O O O O Hf O Hf Hf O Hf O Hf O Hf O O Hf Hf O O O Hf O O O Hf O Ge O Rb Rb O O O Ge", "tags": "011001110001000011001101111100011001001110000010100101100001111000110011111211222221112122211112112122211122112122221122112121221122211222111212111111111", "positions_angstrom": [[9.02, 7.674, 6.194], [8.335, 8.152, 12.2], [3.382, 7.638, 10.955], [6.569, 7.898, 8.804], [5.704, 0.952, 7.846], [1.947, 8.651, 12.799], [7.796, 6.586, 12.348], [4.534, 9.762, 11.843], [7.184, 9.766, 6.256], [5.627, 4.313, 5.628], [6.888, 3.154, 7.512], [1.709, 2.296, 12.555], [9.786, 10.264, 6.154], [10.114, 6.482, 6.532], [3.222, 9.884, 6.474], [6.782, 3.162, 5.884], [9.697, 8.59, 13.009], [0.481, 7.755, 15.082], [4.653, 4.762, 6.894], [9.652, 3.538, 6.168], [5.824, 6.114, 10.608], [2.003, 4.116, 10.629], [3.261, 10.345, 8.026], [5.872, 2.633, 9.873], [6.467, 5.618, 12.022], [2.061, 7.727, 9.962], [1.792, 9.368, 9.842], [0.669, 8.729, 13.824], [9.175, 4.836, 8.79], [6.327, 1.685, 5.394], [5.993, 0.391, 6.322], [6.736, 10.069, 10.157], [1.996, 0.169, 15.687], [0.166, 2.249, 6.027], [3.303, 5.57, 6.469], [0.439, 4.783, 12.625], [5.41, 5.811, 7.859], [2.508, 6.942, 6.886], [7.105, 9.22, 12.562], [5.713, 2.714, 11.475], [7.661, 8.917, 9.453], [2.224, 7.022, 8.478], [3.272, 8.268, 6.394], [9.987, 6.098, 8.124], [8.67, 9.215, 6.684], [1.891, 0.118, 5.853], [8.596, 8.29, 10.615], [4.352, 3.371, 7.73], [6.207, 1.276, 12.099], [10.084, 5.055, 5.722], [0.534, 0.724, 6.556], [9.922, 4.567, 10.194], [1.067, 7.062, 6.174], [5.494, 3.715, 17.014], [6.624, 3.985, 11.955], [8.748, 9.251, 8.306], [8.274, 3.358, 5.312], [9.363, 3.619, 7.752], [5.638, 2.512, 8.319], [4.132, 2.929, 11.744], [6.1, 10.198, 11.658], [4.247, 8.049, 13.696], [0.729, 5.083, 11.041], [4.597, 10.316, 5.754], [0.81, 0.624, 8.186], [6.348, 6.304, 9.059], [2.583, 2.728, 11.268], [3.524, 8.524, 12.32], [2.168, 0.381, 9.076], [7.698, 5.417, 9.054], [8.971, 9.118, 16.99], [2.568, 1.546, 10.097], [0.156, 7.667, 17.123], [8.998, 6.566, 16.933], [4.604, 6.523, 16.023], [1.962, 0.841, 22.255], [1.795, 10.441, 18.634], [6.983, 6.251, 18.349], [3.711, 7.24, 22.686], [3.711, 10.046, 22.627], [7.21, 10.048, 22.635], [7.213, 1.99, 22.685], [3.712, 4.797, 22.632], [7.242, 8.989, 18.973], [7.183, 3.76, 19.081], [5.651, 1.207, 17.006], [8.952, 4.844, 20.679], [0.31, 3.109, 15.085], [8.96, 7.565, 20.871], [8.961, 0.843, 22.257], [5.46, 10.092, 20.674], [2.329, 9.338, 16.684], [1.088, 0.894, 16.827], [5.459, 10.304, 18.539], [0.176, 6.242, 18.735], [1.962, 6.091, 22.259], [8.773, 3.857, 17.028], [8.877, 1.371, 17.03], [8.95, 10.092, 20.673], [5.449, 8.847, 17.129], [7.209, 4.799, 22.64], [5.46, 4.843, 20.678], [5.463, 0.842, 22.259], [3.234, 1.18, 15.537], [5.398, 4.986, 18.6], [3.764, 3.674, 19.021], [3.711, 1.988, 22.685], [0.212, 3.428, 21.159], [0.077, 2.686, 17.019], [1.944, 5.077, 18.52], [1.959, 4.839, 20.677], [0.994, 10.233, 14.479], [3.713, 8.677, 21.156], [1.962, 2.313, 20.868], [5.462, 7.564, 20.874], [1.959, 10.088, 20.672], [3.643, 7.746, 17.313], [8.936, 5.188, 18.528], [0.209, 10.047, 22.625], [0.212, 7.24, 22.685], [2.074, 3.565, 17.133], [3.822, 6.235, 18.681], [0.212, 8.676, 21.155], [7.221, 1.007, 18.957], [7.212, 3.433, 21.162], [8.997, 10.452, 18.574], [7.213, 7.241, 22.688], [3.712, 3.428, 21.159], [0.151, 3.78, 18.877], [7.204, 2.439, 17.538], [0.213, 1.988, 22.684], [8.96, 6.094, 22.262], [5.464, 2.315, 20.873], [6.937, 7.599, 15.135], [7.344, 7.88, 17.13], [5.462, 6.092, 22.263], [8.962, 2.316, 20.871], [0.21, 4.798, 22.63], [0.326, 8.943, 18.832], [3.843, 2.409, 17.112], [5.573, 5.763, 13.362], [1.961, 7.562, 20.87], [1.01, 6.67, 10.704], [7.211, 8.682, 21.159], [3.648, 8.983, 19.022], [5.388, 7.033, 14.556], [0.162, 1.043, 19.034], [8.35, 0.47, 14.416], [8.798, 5.206, 14.542], [3.583, 0.987, 18.494], [1.936, 6.634, 17.102], [9.25, 2.421, 12.903], [0.253, 3.056, 13.28]]}, "structure_after_r2SCAN": {"cell_angstrom": [10.5, 10.5, 28.0], "elements": "O Si O O O O O O O O O O O Si Si Si O O Si Si O O O O Si Si O Si Si O Si O Si O O O O Si O Si Si O O O Si O O O O O Si O O O O O O O Si O Si O Si O O Si Si Si Si O O O Hf O O Hf Hf O O O O O O O O O O O O Hf O O O Hf O Hf O O O O O O Hf O Hf O O Hf Hf Hf O O Hf O O O Hf Hf O O O O Hf O Hf Hf O Hf O Hf O Hf O O Hf Hf O O O Hf O O O Hf O Ge O Rb Rb O O O Ge", "tags": "011001110001000011001101111100011001001110000010100101100001111000110011111211222221112122211112112122211122112122221122112121221122211222111212111111111", "positions_angstrom": [[9.02, 7.674, 6.194], [8.227, 8.192, 12.148], [3.373, 7.637, 10.941], [6.569, 7.898, 8.804], [5.704, 0.952, 7.846], [1.876, 8.762, 12.669], [7.7, 6.63, 12.329], [4.472, 9.804, 11.785], [7.184, 9.766, 6.256], [5.627, 4.313, 5.628], [6.888, 3.154, 7.512], [1.676, 2.333, 12.456], [9.786, 10.264, 6.154], [10.114, 6.482, 6.532], [3.222, 9.884, 6.474], [6.782, 3.162, 5.884], [9.596, 8.689, 12.887], [0.398, 7.967, 14.912], [4.653, 4.762, 6.894], [9.652, 3.538, 6.168], [5.774, 6.102, 10.582], [2.027, 4.151, 10.53], [3.261, 10.345, 8.026], [5.878, 2.661, 9.868], [6.393, 5.636, 12.009], [2.059, 7.743, 9.94], [1.797, 9.38, 9.837], [0.572, 8.908, 13.638], [9.175, 4.836, 8.79], [6.327, 1.685, 5.394], [5.993, 0.391, 6.322], [6.693, 10.107, 10.103], [1.848, 0.451, 15.377], [0.166, 2.249, 6.027], [3.303, 5.57, 6.469], [0.488, 4.824, 12.54], [5.41, 5.811, 7.859], [2.508, 6.942, 6.886], [7.001, 9.246, 12.498], [5.689, 2.749, 11.46], [7.629, 8.947, 9.423], [2.224, 7.022, 8.478], [3.272, 8.268, 6.394], [9.987, 6.098, 8.124], [8.67, 9.215, 6.684], [1.891, 0.118, 5.853], [8.53, 8.29, 10.581], [4.352, 3.371, 7.73], [6.153, 1.298, 12.073], [10.084, 5.055, 5.722], [0.534, 0.724, 6.556], [9.936, 4.57, 10.176], [1.067, 7.062, 6.174], [5.328, 4.025, 16.678], [6.58, 4.011, 11.988], [8.748, 9.251, 8.306], [8.274, 3.358, 5.312], [9.363, 3.619, 7.752], [5.638, 2.512, 8.319], [4.112, 2.979, 11.717], [6.034, 10.237, 11.591], [4.099, 8.111, 13.693], [0.758, 5.113, 10.963], [4.597, 10.316, 5.754], [0.81, 0.624, 8.186], [6.348, 6.304, 9.059], [2.58, 2.765, 11.2], [3.458, 8.58, 12.265], [2.168, 0.381, 9.076], [7.698, 5.417, 9.054], [8.825, 9.421, 16.712], [2.607, 1.563, 10.057], [0.014, 7.981, 16.922], [8.856, 6.89, 16.694], [4.623, 6.656, 16.042], [1.787, 1.225, 21.933], [1.652, 10.789, 18.308], [6.854, 6.603, 18.133], [3.536, 7.624, 22.364], [3.536, 10.431, 22.305], [7.034, 10.433, 22.313], [7.038, 2.374, 22.363], [3.536, 5.182, 22.31], [7.073, 9.364, 18.663], [6.99, 4.115, 18.746], [5.478, 1.521, 16.681], [8.776, 5.228, 20.357], [0.135, 3.207, 14.855], [8.785, 7.95, 20.549], [8.785, 1.228, 21.935], [5.285, 10.476, 20.352], [2.221, 9.65, 16.393], [0.903, 1.133, 16.505], [5.292, 10.66, 18.208], [0.032, 6.578, 18.472], [1.786, 6.476, 21.937], [8.64, 4.158, 16.748], [8.675, 1.664, 16.716], [8.775, 10.477, 20.351], [5.296, 9.16, 16.83], [7.034, 5.184, 22.318], [5.285, 5.228, 20.356], [5.287, 1.226, 21.937], [3.058, 1.493, 15.226], [5.219, 5.371, 18.222], [3.608, 4.046, 18.675], [3.536, 2.372, 22.363], [0.037, 3.812, 20.837], [-0.093, 2.924, 16.818], [1.798, 5.395, 18.225], [1.784, 5.224, 20.355], [0.849, 10.449, 14.193], [3.538, 9.062, 20.834], [1.787, 2.697, 20.546], [5.286, 7.949, 20.552], [1.784, 10.472, 20.35], [3.506, 8.062, 17.078], [8.773, 5.505, 18.238], [0.034, 10.432, 22.303], [0.037, 7.624, 22.363], [1.885, 3.86, 16.843], [3.642, 6.612, 18.492], [0.037, 9.061, 20.833], [7.036, 1.37, 18.645], [7.036, 3.817, 20.84], [8.816, 10.796, 18.254], [7.038, 7.626, 22.366], [3.537, 3.813, 20.837], [-0.008, 4.125, 18.607], [7.024, 2.778, 17.216], [0.038, 2.373, 22.362], [8.785, 6.478, 21.94], [5.288, 2.7, 20.551], [6.835, 7.761, 14.924], [7.201, 8.184, 16.889], [5.287, 6.477, 21.941], [8.786, 2.701, 20.549], [0.035, 5.182, 22.308], [0.165, 9.318, 18.556], [3.676, 2.749, 16.768], [5.439, 5.818, 13.308], [1.786, 7.946, 20.548], [0.994, 6.708, 10.671], [7.036, 9.066, 20.837], [3.472, 9.353, 18.706], [5.298, 7.102, 14.479], [-0.007, 1.441, 18.657], [8.292, 0.661, 14.167], [9.101, 5.573, 14.373], [3.413, 1.352, 18.175], [1.816, 6.942, 16.836], [9.227, 2.449, 12.538], [0.171, 3.088, 13.078]]}, "run_times": ["melt and quench of 2 cells with the learned potential PET-MAD, 64 runs (153 atoms): 1,929 to 5,661 s each on 4 vCPUs (AMD EPYC, Intel Xeon).", "r²SCAN relaxation, 128 runs (153 atoms): 96 to 841 s each on 16 vCPUs (AMD EPYC, Intel Xeon).", "HSE06 single point, 4 runs (153 atoms): 446 to 728 s each on 16 vCPUs (AMD EPYC, Intel Xeon)."]}